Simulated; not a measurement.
{"formula": "BN", "space_group": "Fmm2", "property": "band gap", "method": {"name": "HSE06, without phonons or spin–orbit coupling, but for the values that name the coupling", "program": "dft"}, "notes": ["HSE06's band edges were sought on its k-mesh, at points where the ground state's bands lie at or near their edges, and where its own levels pointed to a narrower gap. So a place that symmetry doesn't fix is usually taken from those bands, and is only rough.", "Coordinates of k are in the reciprocal axes of the conventional cell."], "values": {"band_gap_eV": 4.68, "gap_type": "indirect", "valence_top_at": "near k = (0.27, 0, 1)", "conduction_bottom_at": "zone-boundary point k = (0, 1, 1)", "least_direct_gap_eV": 5.92, "least_direct_gap_at": "near k = (0.65, 0, 0)", "band_gap_with_spin_orbit_eV": 4.68}, "measured": ["Measured on BN (h-BN, P63/mmc): band gap 5.97 eV (approximate).", "Measured on BN (h-BN, P63/mmc): band gap 6.1 eV.", "Measured on BN (hexagonal, P63/mmc): band gap 6.4 eV (approximate).", "Measured on BN (hexagonal layered, P63/mmc): smallest direct gap 6.36 eV (film, 300 K, photocurrent excitation spectroscopy).", "Measured on BN (hexagonal (h-BN), P63/mmc): smallest direct gap 6.4 eV (film, 300 K, photocurrent spectroscopy)."], "structure": {"cell": {"a": 2.502, "b": 6.586, "c": 4.327}, "sites": [["B", "4a", 0, 0, 0], ["N", "4a", 0, 0, 0.3335]], "relaxed_in": "r²SCAN+rVV10", "starting_structure": "a calculated one from the Materials Project"}, "ground_state": {"method": "r²SCAN+rVV10", "program": "dft", "energy_above_hull_meV_per_atom": 0, "band_gap_eV": 3.89, "magnetic_order": "none"}, "notes_on_the_results": {"notes": ["Spin–orbit coupling doesn't change the gap in r²SCAN on this structure, and so is taken not to change HSE06's."], "on_the_method": {"known_error": "In our tests on crystals other than halides to which it gave 4 to 6 eV, HSE06 missed 14 measured band gaps by 0.4 eV on average, nearly always too narrow, and 28 edges of absorption by as much, either way."}}, "run_times": {"this_property": ["HSE06 single point with band energies (2 atoms, 360 k-points, bands at 2 k-points): 8 s on 16 vCPUs (AMD EPYC).", "r²SCAN single point, 2 runs (2 atoms): 2 s (480 k-points) and 3 s (1,920 k-points) on 4 vCPUs (Intel Xeon).", "r²SCAN single point with band energies, 2 runs (2 atoms, 480 k-points): 1 s (bands at 18 k-points) and 3 s (bands at 499 k-points) on 4 vCPUs (Intel Xeon).", "r²SCAN+SOC single point with band energies (2 atoms, 480 k-points, with a search for the band edges): 9 s on 4 vCPUs (Intel Xeon).", "Together these used 3.3 vCPU-minutes.", "Of these, the runs added for a study of the band edges with spin–orbit coupling used 72 vCPU-seconds."]}}